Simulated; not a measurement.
{"material": "amorphous Sb₃₆Ge₈Te₅₆", "nominal_atomic_percent": {"Ge": 8.0, "Sb": 36.0, "Te": 56.0}, "how_its_cells_were_made": "A learned potential (a NEP) cooled 6 melts of about 100 atoms (starting temperature 1200 K) at 0.7 to 6.3 K/ps, under 0.3 GPa, and another, PET-MAD, annealed them. VASP, in r²SCAN+rVV10 without spin, then relaxed each glass's atoms and volume at 0 K. The melts were cooled under a load, which was chosen to bring six trial glasses near their measured densities. So fast a quench leaves more disorder than a real glass has, and the composition may really crystallise or unmix.", "remarks": ["Some of these results are doubtful; see the notes after them."], "cell": "Number 2 of 5. One cell's values scatter about the glass's.", "atoms_in_the_cell": {"Ge": 8, "Sb": 36, "Te": 56}, "structure": {"method": "A learned potential's quench, last relaxed in r²SCAN+rVV10 by our DFT code.", "cubic_cell_side_angstrom": 15.124, "positions_angstrom": {"Ge": [[14.17, 6.28, 3.43], [12.55, 0.03, 4.2], [7.55, 0.91, 13.24], [10.9, 5.06, 4.36], [5.72, 7.28, 8.65], [4.0, 8.94, 13.78], [7.94, 15.07, 10.91], [8.81, 9.49, 3.53]], "Sb": [[5.75, 0.71, 4.39], [2.19, 7.3, 6.14], [10.39, 11.9, 5.78], [10.16, 0.82, 5.18], [12.8, 0.48, 11.24], [10.01, 14.2, 7.57], [3.68, 8.48, 10.14], [8.01, 4.81, 3.94], [8.92, 7.92, 10.63], [14.09, 10.61, 14.41], [10.4, 13.87, 0.95], [2.37, 4.39, 8.5], [1.56, 7.03, 0.15], [12.56, 11.61, 10.72], [6.51, 11.41, 9.33], [10.0, 7.58, 1.94], [0.44, 3.73, 12.27], [2.21, 11.18, 4.6], [2.93, 13.43, 0.05], [14.19, 11.73, 7.36], [1.61, 14.79, 4.45], [9.18, 3.92, 14.92], [4.36, 9.74, 6.0], [13.47, 5.91, 7.26], [5.3, 7.1, 1.95], [1.83, 9.99, 1.98], [1.57, 9.65, 12.69], [0.51, 0.91, 8.33], [9.39, 4.85, 8.03], [6.36, 11.68, 5.08], [9.98, 9.75, 15.1], [13.2, 5.62, 14.81], [11.92, 4.87, 11.12], [5.69, 2.02, 1.69], [6.13, 12.18, 13.39], [4.45, 2.03, 11.26]], "Te": [[6.65, 8.08, 4.32], [2.15, 0.86, 14.2], [14.63, 3.64, 9.45], [7.85, 6.66, 0.42], [4.68, 5.67, 6.81], [0.44, 0.02, 11.01], [11.81, 3.66, 6.56], [3.37, 1.44, 8.64], [13.03, 2.78, 13.27], [5.07, 4.46, 3.2], [10.14, 6.22, 12.89], [6.58, 13.44, 7.25], [0.52, 4.95, 5.51], [12.14, 7.37, 5.04], [7.96, 11.06, 1.5], [14.63, 6.43, 12.32], [4.21, 6.34, 14.2], [6.66, 1.93, 9.55], [0.04, 10.93, 10.03], [7.22, 5.67, 10.16], [0.08, 9.54, 5.47], [11.91, 11.27, 1.36], [2.59, 12.26, 12.6], [9.26, 11.44, 10.44], [8.85, 2.6, 2.39], [2.42, 7.1, 2.91], [10.03, 1.21, 14.01], [12.65, 4.17, 2.58], [12.73, 14.28, 8.46], [12.74, 13.37, 13.04], [3.54, 4.73, 11.04], [5.59, 13.69, 11.02], [12.32, 9.38, 12.51], [1.58, 13.51, 7.04], [6.02, 9.38, 12.09], [4.69, 13.37, 3.45], [10.01, 2.98, 10.06], [11.62, 10.23, 7.73], [12.93, 12.57, 4.64], [13.89, 8.19, 0.99], [4.49, 10.27, 0.96], [12.63, 0.31, 1.61], [3.26, 1.85, 5.2], [8.99, 13.93, 3.49], [1.29, 7.19, 8.88], [2.76, 1.7, 1.64], [3.46, 10.83, 8.53], [7.72, 8.85, 7.81], [7.61, 3.27, 6.32], [8.95, 12.53, 12.97], [14.59, 1.52, 4.89], [11.39, 7.13, 9.3], [6.42, 14.58, 0.01], [6.66, 3.37, 13.69], [0.55, 4.41, 0.48], [0.56, 12.7, 1.38]]}}, "density": {"method": "The volume that VASP's r²SCAN+rVV10 gave after the learned potential's quench.", "known_error": "It was about 4% under the measured density in 32 chalcogenide glasses and films.", "g_per_cm3": 5.81}, "thermal_conductivity": {"method": "Calculated by the harmonic theory of Allen and Feldman, in r²SCAN+rVV10 without spin, by our plane-wave PAW DFT code. That relaxed the cell's atoms again at its volume, to 0.003 eV/Å, and found its force constants by perturbation theory, at 300 eV and Γ. They were interpolated to 4×4×4 wavevectors. The long-ranged forces of the Born charges are left out in this cell, where the filled and empty levels at that k-point, which may be a defect's, lie within 0.5 eV, and the levels there are smeared by 0.05 eV. A mode's diffusivity sums its couplings to the others by the heat flux, and we gave that sum's delta function a Gaussian's standard deviation of 0.27 meV, which is four spacings of the lower half of the modes. The modes have Bose–Einstein statistics, and the structure is frozen at every temperature. Anharmonicity, the long free paths of sound waves, any electrons' heat and a film's interfaces are left out.", "known_error": "It usually reads low, and it failed its check on changes. For about 35 chalcogenide glasses and films at room temperature, it gave a median of about 0.75 of the measured value, and 0.6 to 1.15 for eight in ten. Most bulk selenides read about 0.7, as did Ge₂Sb₂Te₅, the best-measured film, while one laboratory's films and two Te-rich glasses mostly read high. It followed the changes among bulk Ge–Ga–Se glasses, but among like tellurides it did worse than assuming none. Other temperatures are unchecked, and many such glasses soften or crystallise below 600 K.", "cautions": ["Some of these results are doubtful; see the notes after them."], "at_300_k_w_per_m_k": 0.168, "along_x_y_and_z_at_300_k_w_per_m_k": [0.163, 0.172, 0.17], "by_temperature_w_per_m_k": {"100 K": 0.158, "150 K": 0.164, "200 K": 0.167, "250 K": 0.168, "300 K": 0.168, "400 K": 0.169, "500 K": 0.169, "600 K": 0.169}, "notes_on_the_results": {"cautions": ["In this cell, some interpolated modes away from Γ are imaginary, and are left out."]}}, "notes_on_the_results": {"remarks": ["4 of the 6 melts showed Bragg peaks at first, and ended amorphous only when cooled again, faster.", "1 of the 6 melts ended with crystallites or stacked layers, and is left out."]}, "run_times": ["r²SCAN+rVV10 relaxation, perturbation theory and Allen–Feldman sums in our DFT code (100 atoms): 3,049 s on 16 vCPUs (AMD EPYC)."]}